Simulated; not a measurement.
{"formula": "CeMn(AsO4)2", "space_group": "I-4m2", "property": "refractive index and optical absorption", "method": {"name": "r²SCAN+U by independent particles, moved to HSE06's gap, without excitons, local fields, phonons or spin–orbit coupling", "program": "dft", "known_error": "We have no test on magnets, and in our tests on 54 other crystals with direct gaps over 1.2 eV, it missed the refractive index measured below the gap by 3% on average."}, "notes": ["In a magnet one shift for all transitions is crude, and those within an ion's own shell, which colour many such crystals, are missing. r²SCAN+U misplaces the f levels of Ce, so the transitions from or to them are unreliable.", "The onsets share the error of HSE06's gap. In our tests on eight chalcogenides of divalent manganese, HSE06 missed the measured gap by 0.3 eV on average, and was about 1 eV too narrow in the one oxide.", "The remaining notes are on the crystal's structure and ground state.", "In our tests on oxides of divalent Mn or Ni, the gap in r²SCAN with a U was mostly too narrow, by up to 1.8 eV.", "r²SCAN+U can choose the wrong magnetic order, or give one to a crystal that really has none."], "caution": "Some of these results are doubtful; see the notes after them.", "structure": {"cell": {"a": 7.011, "c": 6.321}, "sites": [["Ce", "2a", 0, 0, 0], ["Mn", "2c", 0, 0.5, 0.25], ["As", "2b", 0, 0, 0.5], ["As", "2d", 0, 0.5, 0.75], ["O", "8i", 0.1842, 0, 0.6742], ["O", "8i", 0.3168, 0, 0.0781]], "relaxed_in": "r²SCAN+U (U = 1 eV on Ce and 1.7 eV on Mn)", "starting_structure": "a calculated one from the Alexandria database"}, "values": {"refractive_index_at_long_wavelengths": 1.99, "electronic_permittivity": 3.96, "refractive_index_at_589_nm": 2.09, "refractive_index_at_589_nm_by_polarisation": {"across c": 2.05, "along c": 2.17}, "birefringence_at_long_wavelengths": 0.104, "birefringence_at_589_nm": 0.117, "abbe_number": 8.8, "onset_of_direct_absorption_at_1_per_μm_eV": 2.77, "onset_above_band_gap_eV": 0.03, "onset_of_direct_absorption_at_10_per_μm_eV": 3.2, "direct_absorption_at_589_nm_per_μm": 0, "efficiency_of_an_ideal_solar_cell_0.5_μm_thick_by_direct_absorption_percent": 7.3}, "ground_state": {"method": "r²SCAN+U", "program": "dft", "energy_above_hull_meV_per_atom": 22, "magnetic_order": "antiferromagnetic"}, "notes_on_the_results": {"notes": ["Every transition is moved up by 1.14 eV, which makes the least direct gap 2.77 eV, as in HSE06. The band gap in HSE06 is 2.74 eV, and without phonons nothing is absorbed between the two.", "The transition across r²SCAN+U's least direct gap is weak: its Kane energy 2|p|²/m is 0.04 eV, as a mean over polarisations. That is summed over the 8 transitions within about 0.03 eV of the lowest. No transition at that point up to 3.0 eV higher has a mean Kane energy of 1 eV.", "The polarisations' onsets lie close together: their spread, from where one reaches 1 per μm to where all do, is 0.02 eV.", "Up to 10 eV, the mean ε₂, smoothed by 0.1 eV, has a peak of 3.4 at 4.0 eV.", "Sunlight (AM1.5G) offers 3.6 mA/cm² above the band gap of 2.74 eV, of which a film 500 nm thick on a mirror, with no reflection at its front, absorbs 3.3. With only the radiative loss of a perfect absorber with that gap, a film's efficiency would be 7.3%.", "The order of its spins splits polarisations that the given structure makes alike, so the spread of the onsets is unsure, and the birefringence may owe something to that order."]}, "run_times": {"this_property": ["HSE06 single point (24 atoms, 32 k-points, spin-polarised): 3.2 min on 16 vCPUs (Intel Xeon).", "r²SCAN+U single point with independent-particle optics, 2 runs (24 atoms, 128 k-points, spin-polarised): 71 s (1 k-point for the optics, 68 empty bands) and 13 min (103 empty bands, k·p interpolation between the k-points) on 16 vCPUs.", "Together these used 4.6 vCPU-hours."]}}